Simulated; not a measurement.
{"formula": "TlAgUS3", "space_group": "Cmcm", "property": "orbital make-up of the electronic states", "method": {"name": "r²SCAN+rVV10, with Löwdin's projections of the states", "program": "our DFT code", "known_error": "In our tests on 61 crystals, our DFT code and VASP agreed within 0.05 eV on a centre and 1 point on a share nine times in ten, but another choice of orbitals often changes a share by 10 to 60% of itself, and typically moves a centre by 0.1 eV, or by 0.3 for an early metal's d and 0.7 for a metal's p."}, "notes": ["Our DFT code projects the states on free atoms' orbitals, made orthogonal by Löwdin's method, and our own script averages over energy, so counts and shares are approximate.", "A shell's centre is the mean energy of the middle 80% of its filled states, over all its element's atoms, and its marks are the means around their 10% and 90% points. Its count includes its share of the bonds, so a formally empty shell has one too.", "Energies are from the valence-band top, and states are counted down to −12 eV, or −17 for Tl 6s, Tl 6p, U 6d and S 3p. A shell may have gaps between its marks, so its centre is a mean and needn't be a level. Weight in a distant band can pull a mark far out, and the centre too.", "In reality the 5f states of U are much changed by spin–orbit coupling and by correlation, which are left out, so their figures are only a rough guide.", "The shares of the highest filled and the lowest empty state are means over any states that are degenerate with them. Those within 0.3 eV can differ, since a flatter band nearby can outweigh that state.", "The rest of the states lies in shells that aren't named, such as most elements' outer s, or in no orbital, as between the atoms. Most metals' empty p shells aren't projected on, so their neighbours' counts and shares take in part of that weight.", "The d shell of U is wide enough to take in part of the neighbours' states, so its weight in the filled states can be too high.", "These states are calculated without spin–orbit coupling, which would split Tl 6p.", "The remaining notes are on the crystal's structure and ground state.", "A partly filled 5f shell has several states in r²SCAN, and a calculation can end in one that is up to 0.1 eV per atom above the lowest, with another gap and another ranking of the magnetic orders.", "The ground state's moments on uranium are the spins alone, without the orbital moments that spin–orbit coupling brings. The real moments on uranium, and their order, may be quite different, or they may vanish.", "r²SCAN puts the filled 5f levels of uranium too high and the empty ones too low, so the real gap may be much wider than r²SCAN's.", "With spin–orbit coupling a gap in r²SCAN+rVV10 is usually too narrow, so it needn't be nearer the real one than the gap without.", "r²SCAN+rVV10 can choose the wrong magnetic order, or give one to a crystal that really has none."], "structure": {"cell": {"a": 4.108, "b": 13.486, "c": 10.555}, "sites": [["Tl", "4c", 0, 0.2665, 0.25], ["Ag", "4c", 0, 0.5635, 0.25], ["U", "4a", 0, 0, 0], ["S", "4c", 0, 0.9428, 0.25], ["S", "8f", 0, 0.3697, 0.5324]], "relaxed_in": "r²SCAN+rVV10", "starting_structure": "a calculated one from the Open Quantum Materials Database"}, "values": {"filled_shells": {"Tl 6s": {"electrons_per_atom": 1.9, "centre_eV": -5.14, "lower_mark_eV": -6.7, "upper_mark_eV": -2.0}, "Tl 6p": {"electrons_per_atom": 0.9, "centre_eV": null, "lower_mark_eV": null, "upper_mark_eV": -1.9}, "Ag 4d": {"electrons_per_atom": 9.7, "centre_eV": -4.77, "lower_mark_eV": -5.6, "upper_mark_eV": -2.6}, "U 6d": {"electrons_per_atom": 2.4, "centre_eV": null, "lower_mark_eV": null, "upper_mark_eV": -2.3}, "U 5f": {"electrons_per_atom": 2.9, "centre_eV": -0.99, "lower_mark_eV": -2.8, "upper_mark_eV": -0.2}, "S 3p": {"electrons_per_atom": 4.5, "centre_eV": -3.26, "lower_mark_eV": -5.6, "upper_mark_eV": -1.7}}, "shares_within_0.3_eV_of_the_valence_band_top_percent": {"U 5f": 81, "S 3p": 12, "U 6d": 3, "Ag 4d": 1, "Tl 6p": 1, "the rest": 2}, "shares_within_0.3_eV_of_the_conduction_band_bottom_percent": {"U 5f": 87, "S 3p": 6, "U 6d": 3, "Tl 6p": 2, "the rest": 3}, "shares_of_the_highest_filled_state_percent": {"U 5f": 80, "S 3p": 18, "Ag 4d": 1, "the rest": 1}, "shares_of_the_lowest_empty_state_percent": {"U 5f": 92, "S 3p": 5, "Tl 6p": 1, "the rest": 2}, "other_spins_edge_below_the_valence_band_top_eV": 0.88, "other_spins_edge_above_the_conduction_band_bottom_eV": 0.64, "top_and_bottom_have_opposite_spins": false}, "ground_state": {"method": "r²SCAN+rVV10", "program": "our DFT code", "energy_above_hull_meV_per_atom": 0, "magnetic_order": "ferromagnetic"}, "notes_on_the_results": {"notes": ["Part of Tl 6p lies far down, among the s bands, which pull its lower mark down to −13.0 eV, and can pull its centre too, which comes out at −4.96 eV, so neither is given as a value.", "Part of U 6d lies far down, among the s bands, which pull its lower mark down to −13.2 eV, and can pull its centre too, which comes out at −5.22 eV, so neither is given as a value."]}, "run_times": {"this_property": ["Our DFT code, r²SCAN+rVV10 single point with density of states (12 atoms, 192 k-points, 1,176-point k-mesh for the density of states, spin-polarised): 5.4 min on 16 vCPUs (Intel Xeon)."]}}